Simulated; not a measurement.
{"formula": "Sr2IrO4", "space_group": "I4_1/acd", "property": "dilute substitutional solute", "of": {"solute": "Al"}, "method": {"name": "r²SCAN supercell, relaxed in a fixed cell and corrected for its strain", "program": "dft", "known_error": "In pure non-magnetic metals, plain r²SCAN missed 22 measured heats of solution by 0.13 eV on average and up to 0.5, 32 changes of volume by 0.6 Å³ and up to 3.8, with transition metals' the worst, and 18 bindings with a vacancy by 0.07 eV and up to 0.2, and all three heats at saturation were 0.3 to 0.7 eV too high; no compound was checked; no magnet was checked in this functional."}, "notes": ["One atom of Al took the place of one of Ir or Sr or O in a ferromagnetic supercell of 112 atoms that repeats every 10.9 Å, and the atoms were relaxed in the fixed cell. Each of four unlike sites was calculated.", "An element's sites are numbered in the order in which the structure lists them.", "The values leave out spin–orbit coupling.", "The remaining notes are on the crystal's structure and ground state.", "Without a U, r²SCAN can turn an insulating oxide or halide with moments into a metal.", "The magnetic orders were compared without spin–orbit coupling, which is strong on Ir, and can change which is lowest.", "r²SCAN can give a metal moments that are too large, or that the real one lacks, and can choose the wrong order."], "caution": "The crystal's structure or ground state is in some doubt; see the notes after the results.", "values": {"replaces": "Ir", "heat_of_solution_from_its_element_eV": -6.42, "chemical_potential_of_the_replaced_atom_for_that_heat_from_its_element_eV": -0.06, "heat_of_solution_at_saturation_eV": 0.09, "change_of_volume_Å3_per_solute_atom": -8.8}, "structure": {"origin_choice": 2, "cell": {"a": 5.475, "c": 25.923}, "sites": [["Sr", "16d", 0, 0.25, 0.0504], ["Ir", "8a", 0, 0.25, 0.375], ["O", "16d", 0, 0.25, 0.2952], ["O", "16f", 0.1963, 0.4463, 0.125]], "relaxed_in": "r²SCAN", "starting_structure": "a measured one from the Crystallography Open Database"}, "ground_state": {"method": "r²SCAN", "program": "dft", "energy_above_hull_meV_per_atom": 7, "magnetic_order": "ferromagnetic", "kind_of_order_is_decided_in_this_method": false}, "notes_on_the_results": {"notes": ["Its heat of solution on Ir is −6.42 eV, counted from fcc Al (space group Fm-3m), so dissolving it gives off heat. That is for the growth of the host that favours the solute most, with a chemical potential, counted from the element at 0 K, of −0.06 eV for Ir, in equilibrium with solid Sr₇Ir₄O₁₅ (structure by analogy), solid Sr₄IrO₆ from the Materials Project and solid Sr₃IrO₆ (structure by analogy). The heat would be −2.67 eV on Sr, 3.91 eV on O2 and 5.75 eV on O1, in the growth that favours each. So those differences needn't be site preferences. The Al prefers the site of Ir to that of Sr by 3.75 eV where the host is grown poorest in Ir or Sr, and the site of Ir to that of Sr by 3.72 eV where it is poorest in O. At saturation the heat on Ir is 0.09 eV, with chemical potentials, counted from the elements at 0 K, of −6.45 eV for Al and 0.00 eV for Ir, in equilibrium with solid Sr₇Ir₄O₁₅ (structure by analogy), solid Sr₄IrO₆ from the Materials Project and solid Sr₆AlIr₂O₁₂ (structure by analogy). That heat depends on how stable solid Sr₇Ir₄O₁₅ and solid Sr₆AlIr₂O₁₂ really are, for which only a predicted structure was used. The higher the heat at saturation, the less dissolves.", "With the Al on Ir, relaxing moves the nearest atoms: 6 O by 0.07 Å inwards. The Al stays on the site, and as nearest neighbours has 6 O at 1.90 to 2.00 Å. By the cell's stress and the host's bulk modulus, each atom of Al would shrink the crystal by 8.8 Å³, or 63% of a mean atom's volume. For the fixed cell's strain, 0.02 eV has been taken off its energy there. For a large misfit, larger cells changed the heats by up to 0.2 eV in our three tests, and may change them by more. The Al has next to no moment. It changes the crystal's net moment by +0.40 μB.", "On Sr the Al would change the volume by −3.5 Å³, ends 0.98 Å off the site, and has 4 O at 1.79 to 1.89 Å. On O2 it would change the volume by +16.7 Å³, ends 0.70 Å off the site, and has 1 O at 1.80 Å. On O1 it would change the volume by +18.6 Å³, and has 1 Ir at 2.21 Å and 1 Sr at 2.75 Å.", "No site between the atoms was calculated. Each cell was relaxed again after the Al had been pushed 0.3 Å off its place, so that no symmetry could hold it. That gained no more than 0.02 eV. A lower form may still have been missed. Zero-point motion and the entropy of vibrations are left out.", "The remaining notes are on the crystal's structure and ground state.", "The magnetic order is undecided, since the lowest states are too close to rank with confidence.", "The Ir ions lie on a symmetry axis and, by a rough count from the net moment, may have their d level partly filled. Uniform strains that split it led to no clearly lower state, but no run started from a Jahn–Teller distortion that alternates from ion to ion. So r²SCAN could have missed a gap that needs such a distortion, or an order of the orbitals or charges.", "The ground state's Fermi level lies about 0.7 eV below a gap of about 0.8 eV, with 4 holes between them for every 28 atoms.", "Spin–orbit coupling takes the ground state's largest spin moment from 0.46 to 0.09 μB."]}, "run_times": {"this_property": ["Choice of a supercell, 2 runs: 1 to 2 s each on 16 vCPUs (AMD EPYC).", "r²SCAN single point (28 atoms, 384 k-points, spin-polarised): 78 s on 16 vCPUs (AMD EPYC).", "r²SCAN single point, 2 runs (28 atoms, 384 k-points, spin-polarised): 63 to 76 s each on 16 vCPUs (AMD EPYC).", "r²SCAN single point, 4 runs (112 atoms, 96 k-points, spin-polarised): 8.3 to 10 min each on 32 vCPUs (AMD EPYC), summing to 37 min.", "r²SCAN relaxation in a fixed cell, 12 runs (112 atoms, 12 k-points, spin-polarised): from 3.5 min (5 steps) to 9.0 min (14 steps) on 16 vCPUs (AMD EPYC), summing to 65 min.", "Together these used 38 vCPU-hours.", "Its runs, timed or not, include those on the perfect crystal, but not any shared ones behind its elements' energies and its competing phases."]}}